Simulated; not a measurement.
{"material": "amorphous Co₈₁B₁₀Mo₉", "nominal_atomic_percent": {"B": 10.0, "Co": 81.0, "Mo": 9.0}, "how_its_cells_were_made": "The learned potential PET-OMat-S 1.0 cooled 4 melts of about 100 atoms (starting temperature 2900 to 3300 K) at 79 to 92 K/ps, with its pressure corrected to DFT's, to 45% of their starting temperature, and then to 300 K in a few ps. VASP, in r²SCAN at one k-point, with collinear spin from a ferromagnetic start, then relaxed each glass's atoms and volume at 0 K. So fast a quench leaves more disorder than a real glass has, and the composition may really crystallise or unmix.", "cell": "Number 1 of 4. One cell's values scatter about the glass's.", "atoms_in_the_cell": {"B": 10, "Co": 80, "Mo": 9}, "structure": {"method": "A learned potential's quench, relaxed in r²SCAN by VASP.", "cubic_cell_side_angstrom": 10.222, "positions_angstrom": {"B": [[3.82, 8.46, 1.05], [0.2, 2.9, 4.72], [4.79, 8.54, 6.19], [3.18, 4.04, 5.23], [3.09, 5.58, 10.18], [1.52, 9.74, 5.6], [3.2, 7.55, 7.29], [7.09, 3.88, 1.94], [2.66, 9.82, 1.5], [3.84, 6.84, 3.71]], "Co": [[9.93, 5.49, 7.43], [5.14, 6.86, 7.49], [7.32, 6.07, 8.42], [7.37, 1.81, 7.73], [3.89, 4.82, 3.59], [3.39, 7.58, 9.45], [1.84, 6.27, 3.76], [8.96, 4.33, 5.5], [7.35, 5.34, 0.58], [7.6, 4.03, 7.37], [9.69, 4.85, 1.33], [5.86, 0.61, 8.95], [5.76, 0.49, 6.49], [7.5, 6.14, 6.0], [3.52, 0.12, 5.95], [6.82, 8.39, 6.49], [5.96, 3.68, 3.63], [3.58, 1.27, 7.91], [9.07, 8.9, 3.37], [1.25, 4.61, 5.76], [3.56, 10.14, 9.88], [2.92, 8.45, 2.88], [0.61, 3.02, 0.09], [0.98, 7.42, 8.63], [9.25, 6.79, 9.93], [7.83, 0.5, 0.04], [8.83, 0.73, 2.36], [7.32, 7.69, 4.09], [9.03, 7.59, 7.47], [1.74, 1.94, 6.08], [9.01, 4.33, 9.29], [0.85, 9.84, 2.31], [9.27, 8.86, 0.96], [4.21, 2.31, 5.27], [2.35, 1.58, 1.33], [1.2, 7.2, 6.34], [8.18, 10.04, 7.42], [6.46, 1.84, 1.79], [4.96, 4.23, 1.18], [4.63, 1.87, 0.27], [0.18, 0.76, 4.42], [9.56, 8.95, 5.74], [2.1, 2.97, 3.91], [1.51, 1.18, 8.9], [8.64, 2.76, 1.02], [0.79, 3.36, 7.85], [5.28, 2.71, 7.64], [9.64, 6.56, 5.0], [8.02, 5.36, 3.39], [5.7, 1.29, 3.91], [0.38, 2.37, 2.43], [1.49, 9.22, 10.18], [0.28, 0.39, 7.02], [2.68, 0.6, 3.78], [9.21, 2.12, 6.23], [4.66, 9.11, 8.06], [5.55, 6.89, 0.21], [3.3, 5.96, 5.82], [0.16, 4.61, 3.54], [5.33, 6.94, 4.98], [4.47, 0.17, 2.16], [6.9, 9.74, 2.44], [2.18, 9.29, 7.71], [10.2, 0.85, 0.5], [9.72, 6.83, 2.59], [3.03, 8.22, 5.23], [3.67, 6.45, 1.68], [5.27, 9.36, 4.42], [3.15, 3.62, 7.13], [7.53, 7.5, 1.62], [0.96, 5.26, 9.64], [6.77, 2.58, 5.63], [0.94, 8.4, 4.13], [2.63, 5.7, 8.07], [5.93, 5.84, 2.62], [5.31, 8.01, 2.58], [5.69, 9.28, 0.48], [4.09, 2.53, 2.62], [9.8, 9.43, 8.95], [9.37, 1.9, 8.76]], "Mo": [[8.34, 2.71, 3.66], [2.13, 4.38, 1.7], [2.95, 3.4, 9.6], [5.05, 4.87, 8.87], [7.3, 8.43, 9.16], [6.73, 3.08, 9.78], [7.77, 0.25, 4.9], [5.39, 4.62, 6.03], [1.38, 7.08, 1.09]]}}, "density": {"method": "The volume that VASP's r²SCAN gave after the learned potential's quench.", "known_error": "Against 31 measured amorphous metals it was 3% high on average, and its root-mean-square error in a change was 9%.", "g_per_cm3": 8.84}}